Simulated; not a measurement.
{"formula": "PtS", "space_group": "P4_2/m", "property": "point defect", "of": {"defect": "N on S's site"}, "method": {"name": "r²SCAN supercell at one k-point, searched from several starting structures in PBEsol, corrected for its size, and set against HSE06's band edges", "program": "VASP 6.6.1, with our DFT code for the band edges and the permittivity, and pydefect 0.10.1 for the correction", "known_error": "Twenty-four acceptors' levels were 0.26 eV from measured ones on average, and mostly too deep; formation energies were 0.5 eV off for Schottky and Frenkel pairs, nearly all in halides, and a like calculation of neutral oxygen vacancies was 0.8 eV off."}, "notes": ["This method can miss carriers that trap themselves on low-spin Co in its oxides, so it may miss one on Pt here, and a shallow level may in truth be deep.", "N₂ is taken as no richer than at 1000 K and 1 bar, and all else is at 0 K.", "Only the nearest neighbours are listed, so longer bonds may be left out.", "The remaining notes are on the crystal's structure and ground state.", "A real form can lie above another if it is made at high pressure or temperature. DFT can also misrank two forms, as r²SCAN puts rutile above anatase, and hcp Co above bcc."], "caution": "Some of these results are doubtful; see the notes after them.", "structure": {"cell": {"a": 6.45, "c": 6.616}, "sites": [["Pt", "2c", 0, 0.5, 0], ["Pt", "2e", 0, 0, 0.25], ["Pt", "4j", 0.4709, 0.2556, 0], ["S", "8k", 0.1937, 0.3072, 0.2269]], "relaxed_in": "r²SCAN", "starting_structure": "a calculated one from the Materials Project"}, "values": {"host_band_gap_eV": 1.25, "stable_charges": [0, -1], "transition_levels": [{"charges": "0/-1", "above_valence_band_eV": 0.06, "below_conduction_band_eV": 1.2, "kind": "shallow acceptor"}], "formation_energy_with_fermi_level_at_valence_band_top_eV": {"0": 3.96, "-1": 4.02}, "formation_energy_with_fermi_level_in_mid_gap_eV": 3.39, "growth_for_these_energies": {"favours_the_defect": "most", "chemical_potentials_from_elements_at_0_K_eV": {"N": -1.03, "S": -1.02}, "in_equilibrium_with": ["N₂ gas at 1000 K and 1 bar", "elemental Pt"]}}, "ground_state": {"method": "r²SCAN", "program": "our DFT code", "energy_above_hull_meV_per_atom": 36, "magnetic_order": "none"}, "notes_on_the_results": {"notes": ["Charges from +1 to −1 were calculated, in a supercell of 64 atoms whose images lie 11.3 Å apart. There, at one mean-value k-point, away from Γ, VASP relaxed six defect structures with PBEsol, and then, with r²SCAN, the best at each charge that the defect held. A relaxation stops, often at its first step in the second functional, once it is predicted to gain under 4 meV more in the first or 8 meV in the second, and that gain is counted. One that runs out of steps may have up to 50 meV left. The size correction (after Kumagai and Oba) uses a static permittivity of 15.3 to 15.9 by axis, from our DFT code's perturbation theory with r²SCAN. That functional gives this crystal a direct gap of only 0.54 eV, so the permittivity is a rough one, from a coarse k-mesh that avoids the points of high symmetry.", "Aligned by the mean electrostatic potential, HSE06's valence-band top lies 0.56 eV below r²SCAN's, and its conduction-band bottom 0.30 eV above r²SCAN's, whose gap is 0.39 eV with the supercell's settings. These values leave out spin–orbit coupling, which narrows the ground state's gap by 0.07 eV. Unless it is said below, a deep level stays put while those edges move, so its depth changes by that edge's shift.", "The level (0/−1) is shallow: no deeper state of its hole was found by a search that began in PBEsol, and a hydrogen-like model with a calculated band mass of 0.98 free-electron masses binds it by roughly 0.056 eV.", "At a charge of −1, it has 4 Pt at 2.11 to 2.18 Å, where S had 4 Pt at 2.32 to 2.36 Å.", "The remaining notes are on the crystal's structure and ground state.", "The crystal lies 36 meV per atom above another structure of this formula, a measured one (COD 1011334) in space group P4_2/mmc.", "In r²SCAN, a gap as narrow as this crystal's is often half the real one, or less."]}, "run_times": {"this_property": ["Our DFT code, r²SCAN single point (16 atoms, 36 k-points): 6 s on 4 vCPUs (AMD EPYC).", "Our DFT code, HSE06 single point with band energies (16 atoms, 54 k-points, bands at 5 k-points): 1.7 min on 16 vCPUs (AMD EPYC).", "Our DFT code, r²SCAN single point with band energies (16 atoms, 5×5×5 k-mesh, bands at 4 k-points): 14 s on 4 vCPUs (AMD EPYC).", "Our DFT code, r²SCAN DFPT permittivity and Born charges with their ground state (16 atoms, 32 k-points): 2.5 min on 16 vCPUs (AMD EPYC).", "Our DFT code, r²SCAN DFPT Γ-point phonons with their ground state (16 atoms, 32 k-points): 10 min on 16 vCPUs (AMD EPYC).", "pydefect, finite-size charge corrections, 5 runs: 1 to 2 s each on 4 vCPUs, summing to 7 s.", "Its runs, timed or not, include those on the perfect crystal, and any on an element, but not those behind its hull of competing phases."]}}